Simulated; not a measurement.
{"formula": "LaBi3O4Br4", "space_group": "Amm2", "property": "refractive index and optical absorption", "method": {"name": "r²SCAN+rVV10 by independent particles, moved to HSE06's gap, without excitons, local fields, phonons or spin–orbit coupling", "program": "dft", "known_error": "In our tests on 54 crystals with direct gaps over 1.2 eV, it missed the refractive index measured below the gap by 3% on average, while Abbe numbers were about a quarter too high, and absorption near the edge was often only half the measured."}, "notes": ["Local fields would lower the index and the absorption most for light polarised perpendicular to its layers. In our tests on four layered semiconductors, that index less the one within the layers was 0.2 to 0.6 too high, so a large birefringence may be half the real one, and a small one many times too small or of the wrong sign. If p, d or f levels of Bi form a band edge, spin–orbit coupling mixes them, which can brighten a weak or forbidden transition, though not one that parity forbids, and can shrink the spread between polarisations. r²SCAN+rVV10 misplaces the f levels of La, so the transitions from or to them are unreliable.", "The onsets share the error of HSE06's gap. In our tests on 56 compounds of Tl, Pb or Bi, HSE06 without spin–orbit coupling missed the measured gap by 0.5 eV on average, and was usually too wide.", "Coordinates of k are in the reciprocal axes of the conventional cell.", "The remaining notes are on the crystal's structure and ground state.", "Without spin–orbit coupling, a wide gap in r²SCAN+rVV10 of an oxide of Bi is typically within about 10% of the measured edge of absorption.", "With spin–orbit coupling a gap in r²SCAN+rVV10 is usually too narrow, so it needn't be nearer the real one than the gap without."], "caution": "Some of these results are doubtful; see the notes after them.", "structure": {"cell": {"a": 3.976, "b": 7.924, "c": 16.033}, "sites": [["La", "2a", 0, 0, 0], ["Bi", "2a", 0, 0, 0.4872], ["Bi", "4e", 0.5, 0.2468, 0.839], ["O", "2b", 0.5, 0, 0.4149], ["O", "2b", 0.5, 0, 0.9149], ["O", "4d", 0, 0.2422, 0.4141], ["Br", "2a", 0, 0, 0.2403], ["Br", "2a", 0, 0, 0.7426], ["Br", "4e", 0.5, 0.2469, 0.0888]], "relaxed_in": "r²SCAN+rVV10", "starting_structure": "a calculated one, made by putting other elements into a structure from the Materials Project or the Crystallography Open Database and relaxing it with the learned potential PET-OMat"}, "values": {"refractive_index_at_long_wavelengths": 2.34, "electronic_permittivity": 5.49, "refractive_index_at_589_nm": 2.44, "refractive_index_at_589_nm_by_polarisation": {"along a": 2.5, "along b": 2.5, "along c": 2.32}, "birefringence_at_long_wavelengths": 0.161, "birefringence_at_589_nm": 0.182, "abbe_number": 18, "onset_of_direct_absorption_at_1_per_μm_eV": 3.63, "onset_above_band_gap_eV": 0.47, "onset_of_direct_absorption_at_10_per_μm_eV": 4.62, "direct_absorption_at_589_nm_per_μm": 0, "efficiency_of_an_ideal_solar_cell_0.5_μm_thick_by_direct_absorption_percent": 1.1}, "ground_state": {"method": "r²SCAN+rVV10", "program": "dft", "energy_above_hull_meV_per_atom": 4, "magnetic_order": "none"}, "notes_on_the_results": {"notes": ["Every transition is moved up by 0.53 eV, which makes the least direct gap 3.26 eV, as in HSE06. The band gap in HSE06 is 3.15 eV, and without phonons nothing is absorbed between the two.", "The transition across r²SCAN+rVV10's least direct gap, at the zone-boundary point k = (0, 0, 1), is forbidden or nearly so: its Kane energy 2|p|²/m is under 0.01 eV. The first transition at that point whose mean Kane energy is 1 eV or more lies 0.42 eV higher.", "Direct absorption that is under 1 per μm, but can still matter in a thick piece, begins at the least direct gap of 3.26 eV.", "Some polarisation reaches 1 per μm at 3.40 eV, and at 3.67 eV all of them do, a spread of 0.27 eV. By axis, it is first reached at 3.62 eV along a, 3.67 eV along b and 3.40 eV along c.", "Up to 10 eV, the mean ε₂, smoothed by 0.1 eV, has a peak of 11 at 6.0 eV.", "Sunlight (AM1.5G) offers 1.2 mA/cm² above the band gap of 3.15 eV, of which a film 500 nm thick on a mirror, with no reflection at its front, absorbs 0.4 by direct transitions. With only the radiative loss of a perfect absorber with that gap, a film's efficiency would be 1.1%.", "Spin–orbit coupling, which is left out, narrows the least direct gap by 0.45 eV, and may move the onsets by as much. A solar cell's efficiency could be far from this one.", "The remaining notes are on the crystal's structure and ground state.", "The crystal's relaxation moved far from the starting structure."]}, "run_times": {"this_property": ["HSE06 single point with band energies (12 atoms, 32 k-points, bands at 1 k-point): 23 s on 16 vCPUs (AMD EPYC).", "r²SCAN+rVV10 single point with independent-particle optics (12 atoms, 64 k-points, 115 bands, k·p interpolation between the k-points): 1.9 min on 4 vCPUs (Intel Xeon).", "r²SCAN+rVV10 single point with independent-particle optics (12 atoms, 64 k-points, 1 k-point for the optics, 35 empty bands): 71 s on 4 vCPUs (Intel Xeon).", "Together these used 19 vCPU-minutes."]}}